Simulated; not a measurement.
{"property": "capture of carriers at a defect's level", "host": "monoclinic HfO₂", "formula": "HfO2", "space_group": "P2_1/c", "defect": "C on a site of O next to Ca on a site of Hf", "symbol": "C_O–Ca_Hf", "level": "(0/-1)", "lies_on": "site 2 of O's 2 kinds (3 Hf at a mean 2.08 Å in the crystal)", "method": "Every value is calculated by DFT, and not measured, in our plane-wave PAW DFT code. Each is under its method's name: the screened hybrid HSE06; DD-r²SCAN, which is r²SCAN with a share of 1/ε∞ = 0.22 of unscreened exact exchange; the middle-range hybrid HISS; or plain r²SCAN, whose gap is too narrow. The cell has 144 sites, on r²SCAN's lattice, with one mean-value k-point and smooth cutoffs centred on 510 eV (HSE06 and HISS) and 540 eV (DD-r²SCAN and r²SCAN). Each charge's start came from a search of many sites, shapes and spins in r²SCAN and HSE06, on an earlier build. HSE06 relaxed those starts. To find two states that a downhill path joins, one charge's structure is then given the other charge and relaxed. Each method relaxed both states at those spins, and followed each along the line through the minima, with closed shells kept unpolarised. Lower electronic states were searched for at both minima's structures, and not at the other points. The points take a looser SCF tolerance than the default, which moved a test's energy by under 0.2 meV. Where the carrier leaves its orbital on the defect, the difference of the two curves is extended as a straight line. Levels have Kumagai and Oba's correction (Phys. Rev. B 89, 195205), and count from that method's own band edges. The ions beyond the cell are added, as a second vibration that a point charge displaces, to the relaxation energies, Huang–Rhys factors, light, barriers and cross-sections. Cross-sections follow Alkauskas, Yan and Van de Walle (Phys. Rev. B 90, 075202), on each method's anharmonic curves. All take HSE06's electron–phonon coupling with the bands within 26 meV of the edge, uncorrected for the cell's charge, and a point charge's Sommerfeld factor at HSE06's harmonic mean mass. That analysis is by our own code. There is no spin–orbit coupling, dispersion term, vibrational entropy or narrowing of the gap by vibrations.", "lab_check": {"result": "This kind missed most of the marks that were set before it was compared with measurements. Only its levels passed. The figures are HSE06's, mostly for Si, Ge and GaN, and no gate oxide or silicon nitride was checked.", "levels": "Passed in HSE06 and DD-r²SCAN, and missed in the other two. 55 of 57 were found, and missed by 0.13 eV on average (10% of the gap), and by up to 0.67. DD-r²SCAN's missed by 0.13, HISS's by 0.18 and r²SCAN's by 0.28. Differences within a host missed by 0.14 eV, which is 90% of their mean size, though those over 0.2 eV had the right sign in 93% of pairs. The only three in oxides (Ga₂O₃ and ZnO) were all about 0.4 eV too shallow (34 to 71% of their depth). HSE06's gaps of GaN and AlN are 8% too narrow, and the other hybrids' 5 to 16% too wide. Oxides' gaps may be further off.", "relaxation_energies": "Missed. 20 were too large by 0.17 eV on average (53% of the measured mean), as an offset and not a factor, and the other hybrids' were larger still. In GaN about 0.07 eV of that comes from how the measured ones are defined. Changes within a host were good to 28%, and those over 0.1 eV had the right sign in 96% of pairs. Ten phonon energies were 37% too low, largely as they leave out the ions beyond the cell.", "light": "Missed. All 16 energies were too low, by 0.45 eV on average (17%; DD-r²SCAN's missed by 12% and HISS's by 11%) and by up to 1.3 in ZnO, though changes over 0.2 eV within a host all had the right sign. Ten widths in GaN were within 11% on average, but their order was unreliable.", "cross_sections": "Missed badly. 30 of 44 got a value. The 16 that release under three times their relaxation energy were off by a median factor of 10, and by up to 10⁵. The other 14 were off by a median factor of about 6,000, and by up to 10¹⁰ or more, nearly all too low, as were all 7 at attractive centres.", "barriers": "Missed. The cross-sections' own had a value for only 11, which missed by 0.02 eV on average, or as much as their size. Of the 16 classical barriers on the curves, 8 were under 0.1 eV, and the rest were 0.12 to 2.3 eV. So a high barrier or a small cross-section here doesn't show that the real capture is slow."}, "known_error": "A random sample, of 69 levels of 25 defects, was repeated in HSE06 in a cell about twice as large, at one k-point. In gaps over 2 eV the levels moved by 0.3% of the gap on average, the relaxation energies by 1.5% of their mean and the barriers by 5% of theirs. In narrower gaps those were 1.3%, 7% and 27%, the last mostly in a few cases. Cross-sections typically moved under twofold, but at worst by over 10⁵ (in Ge). By the later, fuller set of those repeats, about one in nine distances between the minima, and one in seven Huang–Rhys factors, moved by 10% or more. Searching 26 crossings in all coordinates changed their barriers by about 20% of their mean, and lowered 5 by over 0.1 eV. In a small cell, VASP's HSE06 repeated 172 sums of the two relaxation energies to 0.3% of their mean in the wider gaps, and to 0.5% in the narrower. In one more it ended in another electronic state, and was 55% higher. A barrier that rests on an extended curve is rough. Searching 61 defects again, with three times the random moves, found a lower state at 7 of their 183 stable charges (4%).", "definitions": "Q is the mass-weighted distance along the straight line from the higher charge's minimum (x = 0) to the lower's (x = 1). A charge's relaxation energy is its energy at the other's structure above its own minimum. Its phonon energy is from the cell's curvature along Q about that minimum, and its Huang–Rhys factor counts the phonons in its relaxation. A barrier on the curves is the least classical energy at which the two states meet, with the carrier at its band's edge. Tunnelling or a crossing off the line can make a real activation energy far lower, and a repulsive centre's field adds to it. Marcus's is (released − λ)²/4λ, for the mean relaxation energy λ, where the two are within twofold. A capture is inverted if it releases more than the final charge's relaxation energy. Light's energies are vertical ones, between the level and that band's edge. They're given where they lie in the gap and both charges keep the carrier on the defect, and don't show that it glows. A width is at half height, for a Gaussian. It takes one vibration along the line for all those in the cell, and so is narrower than they would give wherever soft and stiff ones both take part. A cross-section is for direct capture by many phonons alone, into one final structure, and is the coefficient over √(3kT/m), with the density-of-states mass. It leaves out capture through excited or hydrogen-like states, other vibrations, Auger capture and light, so a real one can be far larger. The carrier is taken to be in its band, though many oxides trap holes by themselves. A host's atom between the sites, with an empty site beside it, has sometimes just swung aside by about 1 Å, with its bonds whole. A small v is a vacancy.", "notes_with_values_in_HSE06_unless_they_name_another_method": ["In this host HSE06 traps a hole with no defect, about 0.11 eV from its band's edge. So a defect binds one only by as much as its level is deeper than that.", "Some of these results are doubtful; see the notes after them."], "band_gap_eV": {"HSE06": 5.72, "DD-r²SCAN": 6.58, "HISS": 6.58, "r²SCAN": 4.59}, "level_above_valence_band_eV": {"HSE06": 3.75, "DD-r²SCAN": 4.24, "HISS": 4.38, "r²SCAN": 2.97}, "distance_between_the_minima_u½Å": {"HSE06": 2.28, "DD-r²SCAN": 2.33, "HISS": 2.32, "r²SCAN": 2.25}, "longest_move_of_an_atom_Å": {"HSE06": 0.18, "DD-r²SCAN": 0.19, "HISS": 0.19, "r²SCAN": 0.18}, "part_of_each_relaxation_energy_from_ions_beyond_the_cell_eV": 0.28, "states": [{"charge": 0, "net_spin_μB": 2, "structure_in_HSE06": "One C lies between the sites, with 1 O at 1.32 Å, 3 Hf at 2.34 to 2.76 Å and 1 Ca at 2.42 Å. One Ca lies on a 7-fold site of Hf, with 6 O at 2.15 to 2.36 Å and 1 C at 2.42 Å. A 3-fold site of O is empty, 1.10 Å from the C and 2.32 Å from the Ca. Those two atoms are 2.42 Å apart. Of the host's other atoms, these have drawn apart: Hf–O from 2.14 to 2.81 Å.", "relaxation_energy_eV": {"HSE06": 1.13, "DD-r²SCAN": 1.18, "HISS": 1.22, "r²SCAN": 1.06}, "phonon_energy_meV": {"HSE06": 37, "DD-r²SCAN": 37, "HISS": 38, "r²SCAN": 36}, "Huang_Rhys_factor": {"HSE06": 26.0, "DD-r²SCAN": 27.0, "HISS": 28.0, "r²SCAN": 25.0}}, {"charge": -1, "net_spin_μB": 1, "structure_in_HSE06": "One C lies 0.92 Å from a 3-fold site of O, with 1 O at 1.43 Å, 3 Hf at 2.21 to 2.84 Å and 1 Ca at 2.38 Å. One Ca lies on a 7-fold site of Hf, with 6 O at 2.17 to 2.37 Å and 1 C at 2.38 Å. Those two atoms are 2.38 Å apart. Of the host's other atoms, these have drawn apart: Hf–O from 2.14 to 2.84 Å.", "relaxation_energy_eV": {"HSE06": 1.05, "DD-r²SCAN": 1.1, "HISS": 1.15, "r²SCAN": 0.99}, "phonon_energy_meV": {"HSE06": 36, "DD-r²SCAN": 36, "HISS": 37, "r²SCAN": 35}, "Huang_Rhys_factor": {"HSE06": 25.0, "DD-r²SCAN": 26.0, "HISS": 26.0, "r²SCAN": 23.0}}], "electron_capture": {"reaction": "C_O–Ca_Hf(0) + e⁻ → C_O–Ca_Hf(-1)", "centre": "neutral", "energy_released_eV": {"HSE06": 1.97, "DD-r²SCAN": 2.34, "HISS": 2.2, "r²SCAN": 1.62}, "Marcus's_barrier_eV": {"HSE06": 0.18, "DD-r²SCAN": 0.31, "HISS": 0.22, "r²SCAN": 0.09}, "emitted_light_eV": {"HSE06": 0.92, "DD-r²SCAN": 1.24, "HISS": 1.05, "r²SCAN": 0.63}, "its_width_at_0_K_eV": {"HSE06": 0.52, "DD-r²SCAN": 0.52, "HISS": 0.54, "r²SCAN": 0.5}, "absorbed_light_that_frees_the_carrier_eV": {"HSE06": 3.1, "DD-r²SCAN": 3.52, "HISS": 3.42, "r²SCAN": 2.68}, "direct_multiphonon_cross_section_at_300_K_cm²": {"HSE06": 8.7e-17, "DD-r²SCAN": 2.2e-18, "HISS": 3.3e-17, "r²SCAN": 1.1e-15}, "its_range_among_the_hybrids_in_decades": 1.6, "in_HSE06": {"coupling_eV_per_u½Å": 0.035, "coupling_taken_at": "C_O–Ca_Hf(-1)", "Sommerfeld_factor_at_300_K": 1.0, "coefficient_at_300_K_cm³_per_s": 8.2e-10, "cross_section_cm²": {"150 K": 4.8e-17, "450 K": 1.9e-16}, "its_activation_energy_near_300_K_eV": 0.04}}, "hole_capture": {"reaction": "C_O–Ca_Hf(-1) + h⁺ → C_O–Ca_Hf(0)", "centre": "attractive", "energy_released_eV": {"HSE06": 3.75, "DD-r²SCAN": 4.24, "HISS": 4.38, "r²SCAN": 2.97}, "Marcus's_barrier_eV": {"HSE06": 1.61, "DD-r²SCAN": 2.12, "HISS": 2.15, "r²SCAN": 0.92}, "emitted_light_eV": {"HSE06": 2.62, "DD-r²SCAN": 3.06, "HISS": 3.16, "r²SCAN": 1.9}, "its_width_at_0_K_eV": {"HSE06": 0.55, "DD-r²SCAN": 0.56, "HISS": 0.57, "r²SCAN": 0.53}, "absorbed_light_that_frees_the_carrier_eV": {"HSE06": 4.8, "DD-r²SCAN": 5.34, "HISS": 5.53, "r²SCAN": 3.95}, "doubts_on_the_cross_section": "In HSE06 the capture releases over three times its relaxation energy, where one vibration gives far too little, and other routes usually take over. An attractive centre often captures much faster through its hydrogen-like states.", "direct_multiphonon_cross_section_at_300_K_cm²": {"HSE06": "under 1e-24", "DD-r²SCAN": "under 1e-24", "HISS": "under 1e-24", "r²SCAN": 4.8e-22}, "in_HSE06": {"coupling_eV_per_u½Å": 0.012, "coupling_taken_at": "C_O–Ca_Hf(0)", "Sommerfeld_factor_at_300_K": 15.0}}, "agreement_between_methods": {"the_level_lies": {"in the gap's upper half": "HSE06, DD-r²SCAN, HISS and r²SCAN"}, "the_lower_barrier_on_the_curves_is": {"the electron's": "HSE06, DD-r²SCAN, HISS and r²SCAN"}, "the_electron's_capture_is": {"inverted": "HSE06, DD-r²SCAN, HISS and r²SCAN"}, "the_hole's_capture_is": {"inverted": "HSE06, DD-r²SCAN, HISS and r²SCAN"}, "range_of_λ_among_the_hybrids_as_percent_of_its_mean": 8}, "atoms_in_HSE06": {"orbital_that_takes_the_carrier": "By Löwdin's projections at x = 0.5 and one k-point, which can make like atoms differ, it has 47% on C1 (mostly p), 14% on O1 (mostly p), 12% on Hf1 (mostly d) and 12% on Hf2 (mostly d), and 1% on the half of the atoms that is furthest from the defect.", "bonds_and_near_distances_that_change_most_Å_from_0_to_-1": ["Hf2–C1 2.504 → 2.302", "Hf1–C1 2.336 → 2.210", "O1–C1 1.315 → 1.434", "O12–Hf1 2.152 → 2.271", "Hf2–O11 2.216 → 2.326", "Hf3–C1 2.757 → 2.844"], "columns": "atom | place at x = 0, in Å from the defect's middle | move to x = 1, in Å | moments at x = 0 and 1, in μB | Bader charges likewise", "nearest_atoms": ["C1 | 0.56 -0.79 0.20 | -0.03 0.12 0.13 | 0.99 0.54 | -0.05 -0.55", "Ca1 | -0.71 0.83 -1.08 | 0.01 -0.03 0.01 | 0.08 0.07 | 1.56 1.56", "O1 | 0.63 -0.97 -1.10 | 0.04 0.02 0.03 | 0.31 0.10 | -1.31 -1.28", "Hf1 | -1.10 -1.62 1.61 | 0.04 0.03 -0.06 | 0.15 0.05 | 2.70 2.65", "Hf2 | 1.97 1.08 1.11 | -0.07 -0.04 -0.05 | 0.14 0.05 | 2.70 2.64", "O2 | -1.38 2.23 -2.57 | 0.01 -0.01 0.00 | 0.00 0.00 | -1.40 -1.40", "O3 | 1.25 1.75 -0.66 | -0.03 0.07 -0.02 | 0.02 0.01 | -1.35 -1.35", "O4 | -1.81 2.27 0.23 | 0.00 -0.01 0.00 | 0.00 0.00 | -1.40 -1.40", "O5 | -1.70 -0.50 -2.72 | -0.01 0.00 0.00 | 0.00 0.00 | -1.41 -1.41", "O7 | -0.18 -0.73 3.27 | -0.01 -0.02 0.02 | 0.00 0.00 | -1.38 -1.38", "O8 | 3.10 -0.52 -0.05 | 0.03 0.00 0.00 | 0.04 0.02 | -1.39 -1.39", "O9 | 0.61 -2.78 1.98 | 0.01 -0.03 0.01 | 0.05 0.04 | -1.35 -1.35", "O10 | 0.62 2.40 1.90 | -0.01 0.01 0.01 | 0.00 0.01 | -1.38 -1.38", "Hf3 | 2.43 -2.05 -1.39 | -0.05 0.03 0.02 | 0.06 0.03 | 2.75 2.74", "O11 | 3.01 2.09 2.79 | 0.01 0.01 0.02 | 0.01 0.00 | -1.41 -1.41", "O12 | -2.12 -3.10 2.80 | -0.03 -0.04 0.01 | 0.01 0.00 | -1.40 -1.41"]}, "curves_in_HSE06": {"columns": "x | Q in u½Å | the cell's energy in eV above its own minimum, of C_O–Ca_Hf(0) | of C_O–Ca_Hf(-1). Brackets mark a point that the curve leaves out, as one charge's electrons are changing their state there or before it, and a dash one that wasn't obtained.", "points": ["-1.71 | -3.90 | 2.606 | –", "-1.26 | -2.88 | 1.404 | (3.504)", "-0.83 | -1.90 | 0.603 | 2.469", "-0.41 | -0.92 | 0.142 | 1.488", "0.00 | 0.00 | 0.000 | 0.769", "0.25 | 0.57 | 0.054 | 0.438", "0.50 | 1.14 | 0.213 | 0.197", "0.75 | 1.71 | 0.477 | 0.050", "1.00 | 2.28 | 0.845 | 0.000", "1.42 | 3.23 | 1.692 | 0.145", "1.85 | 4.21 | 2.852 | 0.608", "2.28 | 5.19 | 4.298 | 1.408", "2.72 | 6.20 | 6.053 | 2.609"]}, "host_crystal": {"primitive_cell_Å": ["5.1136 0.0000 -0.0068", "0.0000 5.1816 0.0000", "-0.8647 0.0000 5.2237"], "supercell_matrix": [[-1, 2, -1], [1, 2, 1], [2, -1, -1]], "nearest_image_Å": 12.4, "means_over_directions_in_r²SCAN": {"optical_permittivity": 4.55, "static_permittivity": 17.6, "mean_longitudinal_optical_phonon_meV": 83}, "masses_of_one_band_and_valley_in_HSE06": {"electron": {"density_of_states": 1.6, "harmonic_mean": 1.3}, "hole": {"density_of_states": 3.1, "harmonic_mean": 2.7}}}, "notes_on_the_results": {"notes_with_values_in_HSE06_unless_they_name_another_method": ["In C_O–Ca_Hf(0), C has left its site.", "This C_O–Ca_Hf(-1) lies 0.28 eV above the lowest that was found at that charge, and so is metastable. The level between the two charges' lowest states is at 3.46 eV from the valence band's edge."]}, "run_times": ["HSE06 relaxation and search for lower electronic states in our DFT code, 4 runs (144 atoms): 39 to 56 s each on one H100.", "HSE06 in our DFT code: both charges' relaxations, the points of both curves, and the searches for lower electronic states (144 atoms): 305 s on one H100.", "HSE06 relaxation of the perfect supercell, and band edges in the primitive cell, in our DFT code (144 atoms): 19 s on one H200.", "HSE06 electron–phonon couplings with the band edges in our DFT code (144 atoms): 220 s on one H100.", "DD-r²SCAN in our DFT code: both charges' relaxations, the points of both curves, and the searches for lower electronic states (144 atoms): 373 s on one H100.", "DD-r²SCAN relaxation of the perfect supercell, and band edges in the primitive cell, in our DFT code (144 atoms): 17 s on one H200.", "HISS in our DFT code: both charges' relaxations, the points of both curves, and the searches for lower electronic states (144 atoms): 405 s on one H100.", "HISS relaxation of the perfect supercell, and band edges in the primitive cell, in our DFT code (144 atoms): 49 s on one H200.", "r²SCAN in our DFT code: both charges' relaxations, the points of both curves, and the searches for lower electronic states (144 atoms): 1,740 s on 32 vCPUs (Intel Xeon 6975P-C).", "r²SCAN relaxation of the perfect supercell, and band edges in the primitive cell, in our DFT code (144 atoms): 20 s on 32 vCPUs (AMD EPYC)."]}